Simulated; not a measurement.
{"formula": "LaY2ScS4", "space_group": "P2/m", "property": "orbital make-up of the electronic states", "method": {"name": "r²SCAN, with Löwdin's projections of the states", "program": "our DFT code", "known_error": "In our tests on 61 crystals, our DFT code and VASP agreed within 0.05 eV on a centre and 1 point on a share nine times in ten, but another choice of orbitals often changes a share by 10 to 60% of itself, and typically moves a centre by 0.1 eV, or by 0.3 for an early metal's d and 0.7 for a metal's p."}, "notes": ["Our DFT code projects the states on free atoms' orbitals, made orthogonal by Löwdin's method, and our own script averages over energy, so counts and shares are approximate.", "A shell's centre is the mean energy of the middle 80% of its filled states, over all its element's atoms, and its marks are the means around their 10% and 90% points. Its count includes its share of the bonds, so a formally empty shell has one too.", "Energies are from the Fermi level, and states are counted down to −12 eV, or −17 for La 5d, Y 4d, Sc 3d and S 3p. A shell may have gaps between its marks, so its centre is a mean and needn't be a level. Weight in a distant band can pull a mark far out, and the centre too.", "Densities of states are of both spins, and are converged to about 5%, except beside narrow peaks and in dips. Those at the Fermi level are averaged over about 0.1 eV, so beside a steep edge they take in its tail.", "The rest of the states lies in shells that aren't named, such as most elements' outer s, or in no orbital, as between the atoms. Most metals' empty p shells aren't projected on, so their neighbours' counts and shares take in part of that weight.", "The d shells of La, Y and Sc are wide enough to take in part of the neighbours' states, so their weight in the filled states and at the Fermi level can be too high.", "The f shell of La is empty in the free atom, so its count is mixed in from other states, and its weight in the filled states and at the Fermi level depends much on the projection."], "structure": {"cell": {"a": 6.79, "b": 3.911, "c": 6.845, "beta": 109.1}, "sites": [["La", "1a", 0, 0, 0], ["Y", "1e", 0.5, 0.5, 0], ["Y", "1g", 0.5, 0, 0.5], ["Sc", "1f", 0, 0.5, 0.5], ["S", "2m", 0.2459, 0, 0.7333], ["S", "2n", 0.2581, 0.5, 0.2687]], "relaxed_in": "r²SCAN", "starting_structure": "a calculated one from the Alexandria database"}, "values": {"filled_shells": {"La 5d": {"electrons_per_atom": 2.3, "centre_eV": null, "lower_mark_eV": null, "upper_mark_eV": -0.4}, "La 4f": {"electrons_per_atom": 0.2, "centre_eV": -2.64, "lower_mark_eV": -5.6, "upper_mark_eV": -0.1}, "Y 4d": {"electrons_per_atom": 2.1, "centre_eV": null, "lower_mark_eV": null, "upper_mark_eV": -0.3}, "Sc 3d": {"electrons_per_atom": 1.9, "centre_eV": -2.96, "lower_mark_eV": null, "upper_mark_eV": -0.2}, "S 3p": {"electrons_per_atom": 4.6, "centre_eV": -5.29, "lower_mark_eV": -6.4, "upper_mark_eV": -4.4}}, "states_at_the_fermi_level_per_eV_per_atom": 0.52, "mean_states_per_eV_per_atom_in_ranges_from_the_fermi_level": {"−1.5 to 0 eV": 0.3, "−0.3 to 0 eV": 0.48, "0 to 0.3 eV": 0.58, "0 to 1.5 eV": 0.85}, "shares_at_the_fermi_level_percent": {"Y 4d": 34, "Sc 3d": 29, "La 5d": 17, "S 3p": 7, "La 4f": 5, "the rest": 8}, "states_at_the_fermi_level_per_eV_per_atom_of_its_element": {"La 5d": 0.7, "La 4f": 0.22, "Y 4d": 0.71, "Sc 3d": 1.22, "S 3p": 0.073}}, "ground_state": {"method": "r²SCAN", "program": "our DFT code", "energy_above_hull_meV_per_atom": 61, "magnetic_order": "none"}, "notes_on_the_results": {"notes": ["Part of La 5d lies far down, among the s bands, which pull its lower mark down to −11.6 eV, and can pull its centre too, which comes out at −4.10 eV, so neither is given as a value.", "Part of Y 4d lies far down, among the s bands, which pull its lower mark down to −11.2 eV, and can pull its centre too, which comes out at −4.06 eV, so neither is given as a value.", "Part of Sc 3d lies far down, among the s bands, which pull its lower mark down to −8.1 eV, so that isn't given as a value.", "Within 1.5 eV of the Fermi level the density of states, per eV and atom and averaged over about 0.1 eV, is highest (1.40) at the upper end of that range. Within 1.5 eV of the Fermi level it is lowest (0.14) at the lower end of that range."]}, "run_times": {"this_property": ["Our DFT code, r²SCAN single point with density of states (8 atoms, 324 k-points, 1,700-point k-mesh for the density of states): 31 s on 16 vCPUs (AMD EPYC)."]}}